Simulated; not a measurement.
{"property": "formation energy and charge levels of a defect in a 2D semiconductor or insulator", "host": "monolayer WS₂ (2H)", "formula": "WS2", "defect": "an interstitial of Mn inside the layer", "symbol": "Mn_i", "series": ["Interstitials in monolayer WS₂, with what is put in changing", "Monolayers with Mn as an interstitial, with the host changing"], "method": "Plane-wave PAW DFT in our DFT code, on a free-standing monolayer that repeats only in its plane, with no symmetry and no vibrations. r²SCAN+rVV10 made 140 rough relaxations in a cell of 48 sites at one k-point, from different sites, remade bonds, random moves and net spins, and from the lowest neutral shapes among 120 relaxations in the learned potential PET-MAD and in another. r²SCAN+rVV10 relaxed the lowest few at each charge in the main cell of 108 sites at Γ, and HSE06, which has no dispersion here, relaxed the lowest few of those, and each charge's shape at the next. r²SCAN+rVV10 also tried HSE06's lowest. rev-vdW-DF2 relaxed only r²SCAN+rVV10's lowest, or failing that HSE06's. Each of these three functionals has its own lattice, which is held. Forces were brought under 0.025 eV/Å. The charges from −2 to +2 were tried. The screened hybrid is a single point on HSE06's structure. It is r²SCAN with a share of exact exchange that follows the sheet's calculated screening, from 7% at short range to 100% at long range. Spin–orbit coupling is only in the values that name it, which are single points with any moment along the normal. Each listed charge's lowest state in the main cell was tested by our DFT code's search for lower electronic states. A charged cell is corrected to a lone defect by our own form of the dielectric-slab correction (after Komsa and others, Phys. Rev. X 4, 031044), with r²SCAN+rVV10's static polarisabilities and the far atoms' potentials.", "lab_check_and_known_error": "This kind missed its lab check for levels, sites and ionisation energies, and passed it for the type of doping. The levels were measured by tunnelling in Mo and W dichalcogenides on substrates, while these sheets are free, and are themselves uncertain by 0.1 to 0.35 eV. With spin–orbit shifts added, HSE06's one-electron levels missed 21 measured depths by 0.30 eV on average (14% of the gap, against a mark of 10%), mostly by being shallower, and ordered 87% of clearly different pairs rightly. Its charge transition levels missed 12 by 0.29 eV (15%), the screened hybrid's by 0.27 (14%), and both ordered only 55% rightly. HSE06 had the measured type of doping in 24 of 26 cases, and the site, shape or spin in 10 of 14, some of them measured on thicker crystals, and two hosts' ionisation energies missed by 3% on average. Before doubtful measurements were set aside those were 25 of 29, 10 of 15 and, for three hosts, 6%. No formation energy was checked against a measurement. In r²SCAN+rVV10, and mostly in Mo and W dichalcogenides, a cell about twice as large moved formation energies and levels by 0.02 eV on average (under 1% of the mean energy or gap), though a shallow carrier's can move by 0.2. In that functional VASP repeated 49 formation energies to 0.02 eV on average (0.7% of their mean size), and 99 levels to under 0.01 eV (0.3% of the gap). In 59 cases from across this kind, a search with three times the starts found an HSE06 state that was over 0.1 eV lower (4% of a typical gap) at 10 of 195 charges, by up to 0.85 eV, though at none in a Mo or W dichalcogenide.", "definitions": "A defect counts as named while its guests stay near their sites and no other atom leaves its own by most of a bond. Other defects of the same atoms, such as swaps, weren't searched in full. Charge transition levels are thermodynamic, between the lowest shapes and spins found at each charge, and include the weakly screened energy of charging a sheet in vacuum. Of the band gaps, only the screened hybrid's and G₀W₀'s have that energy too, so a level just beyond another method's edge (a negative depth) can be inside a free sheet's gap. The screened hybrid's depths can be a few tenths of an eV too large, as its gap is mostly wider than G₀W₀'s and lacks spin–orbit coupling. A substrate or a dielectric would narrow the gap, and make donors and acceptors shallower. A carrier spreads over the cell if its mean weight on the outer half of the atoms is over 60% of that on all. A charge that is only such a carrier isn't counted, and a method that doesn't hold a charge has no value for its levels. A defect that is positive at mid-gap acts as a donor, and one that is negative as an acceptor, while a neutral one may still be a deep trap. There two charges are given where a level lies within 0.1 eV, and a neutral defect's spread carrier counts as given up. The screening length is 2π times the in-plane polarisability. One-electron levels are Kohn–Sham eigenvalues above that method's valence band, aligned by the far atoms with no charge correction. They're among the ten bands on either side of the last filled one, less those that spread over the cell. Without spin or spin–orbit coupling each holds two electrons. HSE06's solid reservoirs have r²SCAN+rVV10's cells, which are scaled to its own minimum unless they hold layers, chains or molecules. In a limit that is rich in one of the host's elements, the monolayer sets the other's, and no further compound is considered. A method in which the monolayer is unstable against its elements has no such limits. Heights count from the bent sheet, and nearest atoms are in Å from the defect's middle, with z along the normal. Moments are Hirshfeld's. A small v is a vacancy.", "notes": ["The functionals differ over magnetic metals, and HSE06 suits them least, so formation energies from metallic Mn are less sure, though the levels don't rest on that. In HSE06, r²SCAN+rVV10 and rev-vdW-DF2 that metal has 4.0, 2.8 and 0.5 μB, and a cohesion of 2.3, 3.3 and 4.0 eV an atom.", "In HSE06 neutral Mn_i is metastable, since the same atoms are lower as another defect, which is described at the end. No barrier between them was calculated, and no other neutral value is of that form.", "Mn_i(0) has opposed moments in HSE06, which favours them, so it may be a broken-symmetry stand-in for the true spin state.", "Mn_i(-1) is counted, in r²SCAN+rVV10 and the runs that start from it, with a net spin of 0 μB.", "Mn_i(-1) has opposed moments in HSE06, which favours them, so it may be a broken-symmetry stand-in for the true spin state. Its largest moment is 2.9 μB there, and 0.0 in r²SCAN+rVV10, where a search found a state only 3 meV lower, probably with moments.", "Mn_i(-2) has opposed moments in HSE06, which favours them, so it may be a broken-symmetry stand-in for the true spin state. Its largest moment is 2.4 μB there, and 1.4 in r²SCAN+rVV10.", "In HSE06 the level to the charge +2 lies well inside the valence band, and isn't listed.", "At the charge 0 the atoms ended as another defect than HSE06's, or didn't settle, in r²SCAN+rVV10, rev-vdW-DF2 and r²SCAN+rVV10 with spin–orbit coupling, so those values are left out.", "This interstitial is highly metastable, and pushes one of the host's atoms off its site at only some charges. Each form is the lowest that stayed inside the sheet, so its levels and its stable and mid-gap charges may join different centres, and depend on which forms count.", "In the screened hybrid the charge -2 is stable over less than 0.15 eV, which is within the method's error."], "host_values": {"lattice_constants_Å": {"HSE06": [3.159], "r²SCAN+rVV10": [3.17], "rev-vdW-DF2": [3.173]}, "bonds_in_HSE06_Å": {"W–S": [2.4]}, "band_gap_eV": {"HSE06": 2.36, "screened hybrid": 2.93, "r²SCAN+rVV10": 1.97, "rev-vdW-DF2": 1.86, "r²SCAN+rVV10 with spin–orbit coupling": 1.71, "G₀W₀ from r²SCAN, on HSE06's structure": 2.7}, "valence_band_from_the_vacuum_eV": {"HSE06": -6.11, "screened hybrid": -6.43, "r²SCAN+rVV10": -5.95, "rev-vdW-DF2": -5.93, "r²SCAN+rVV10 with spin–orbit coupling": -5.72}, "static_screening_length_in_r²SCAN+rVV10_Å": 37.7, "formation_energy_eV_per_formula_unit": {"HSE06": -2.74, "r²SCAN+rVV10": -2.55, "rev-vdW-DF2": -2.49}}, "formation_energy_when_neutral_eV": {"caution": "Some of these results are doubtful; see the notes after them.", "from α-Mn": {"HSE06": 6.71}, "notes_on_the_results": {"caution": ["At the charge 0 the same atoms were 4.5 eV lower as another defect, in HSE06, which isn't counted."]}}, "energy_released_as_the_free_neutral_atom_joins_the_sheet_eV": {"HSE06": -4.46}, "charge_with_the_Fermi_level_at_mid_gap": {"HSE06": "+1", "screened hybrid": "+1"}, "charges_stable_within_the_gap": {"HSE06": [1, 0, -1], "screened hybrid": [1, 0, -1, -2]}, "charge_transition_levels": [{"transition": "(+1/0)", "caution": "Some of these results are doubtful; see the notes after them.", "from_the_vacuum_eV": {"HSE06": -4.72, "screened hybrid": -4.79}, "above_the_valence_band_eV": {"HSE06": 1.4, "screened hybrid": 1.64}, "below_the_conduction_band_eV": {"HSE06": 0.97, "screened hybrid": 1.29}, "notes_on_the_results": {"caution": ["At the charge +1 the same atoms were 2.1 eV lower as another defect, in HSE06, which isn't counted. At the charge 0 the same atoms were 4.5 eV lower as another defect, in HSE06, which isn't counted."]}}, {"transition": "(0/-1)", "caution": "Some of these results are doubtful; see the notes after them.", "from_the_vacuum_eV": {"HSE06": -4.52, "screened hybrid": -4.5}, "above_the_valence_band_eV": {"HSE06": 1.6, "screened hybrid": 1.93}, "below_the_conduction_band_eV": {"HSE06": 0.77, "screened hybrid": 1.0}, "notes_on_the_results": {"caution": ["At the charge -1, r²SCAN+rVV10 has another shape or spin than HSE06, and rev-vdW-DF2 starts from that. At the charge 0 the same atoms were 4.5 eV lower as another defect, in HSE06, which isn't counted. At the charge -1 the same atoms were 2.7 eV lower as another defect, in HSE06, which isn't counted."]}}, {"transition": "(-1/-2)", "caution": "Some of these results are doubtful; see the notes after them.", "from_the_vacuum_eV": {"HSE06": -3.45, "screened hybrid": -3.56, "r²SCAN+rVV10": -3.39, "rev-vdW-DF2": -3.27, "r²SCAN+rVV10 with spin–orbit coupling": -3.4}, "above_the_valence_band_eV": {"HSE06": 2.66, "screened hybrid": 2.88, "r²SCAN+rVV10": 2.56, "rev-vdW-DF2": 2.66, "r²SCAN+rVV10 with spin–orbit coupling": 2.32}, "below_the_conduction_band_eV": {"HSE06": -0.3, "screened hybrid": 0.05, "r²SCAN+rVV10": -0.58, "rev-vdW-DF2": -0.8, "r²SCAN+rVV10 with spin–orbit coupling": -0.61}, "notes_on_the_results": {"caution": ["At the charge -1, r²SCAN+rVV10 has another shape or spin than HSE06, and rev-vdW-DF2 starts from that. At the charge -1 the same atoms were 2.7 eV lower as another defect, in HSE06, which isn't counted. At the charge -2 the same atoms were 2.1 eV lower as another defect, in r²SCAN+rVV10's rough search, which isn't counted."]}}], "agreement_of_the_methods": "HSE06 and screened hybrid agree on its charge at mid-gap. From the vacuum, the 2 functionals' (+1/0) levels span 0.07 eV, or 3% of HSE06's gap. From the vacuum, the 2 functionals' (0/-1) levels span 0.02 eV, or 1% of HSE06's gap. From the vacuum, the 4 functionals' (-1/-2) levels span 0.29 eV, or 12% of HSE06's gap.", "states": [{"charge": 1, "method": "HSE06", "net_spin_μB": 2, "structure": "One Mn lies in the sheet's middle plane, in a hollow, with 3 W at 2.24 Å and 6 S at 2.38 (×3) and 2.40 (×3) Å.", "largest_moments_μB": ["Mn 2.49", "W -0.21", "W -0.21", "W -0.21"], "Bader_charges_e": ["Mn +0.66"], "one_electron_levels_in_the_gap_eV": {"HSE06": ["1.30: up, empty, 54% on W, 34% on S, 11% on Mn", "2.11 (×2): up, empty, 68% on W, 26% on S, 6% on Mn", "2.14: down, empty, 48% on W, 31% on S, 21% on Mn"], "r²SCAN+rVV10 with spin–orbit coupling": ["0.06 (×2): filled", "0.83: empty", "1.20: empty", "1.46: empty", "1.49: empty", "1.59 (×2): empty", "1.61: empty"]}, "charge_correction_eV": 0.79, "nearest_atoms": ["Mn 0.00 0.00 0.03", "W 1.94 -1.12 0.01", "W 0.00 2.24 0.01", "W -1.94 -1.12 0.01", "S 1.60 0.93 1.52", "S -1.60 0.93 1.52", "S 0.00 -1.85 1.52", "S 1.60 0.92 -1.50", "S -1.60 0.92 -1.50", "S 0.00 -1.84 -1.50", "W 3.21 1.85 0.00", "W -3.21 1.85 0.00", "W 0.00 -3.71 0.00"]}, {"charge": 0, "method": "HSE06", "net_spin_μB": 1, "structure": "One W lies 1.30 Å along the normal and 0.94 Å sideways from a site of W, with 1 Mn at 2.28 Å, 4 S at 2.29 (×2), 2.55 and 2.58 Å and 4 W at 2.78 (×2) and 3.66 (×2) Å. From it, that site's other neighbours are 3 S at 3.24 (×2) and 4.42 Å. One Mn lies 0.57 Å along the normal and 0.27 Å sideways from a site of W, with 4 S at 2.23, 2.26 (×2) and 2.35 Å and 6 W at 2.28, 2.96 (×2), 3.35 (×2) and 3.61 Å. The sheet bends by 0.2 Å across the cell.", "largest_moments_μB": ["Mn 2.84", "W -0.85", "W -0.24", "W -0.24", "W -0.19", "W -0.19", "W 0.12"], "Bader_charges_e": ["W +1.03", "Mn +0.85"], "one_electron_levels_in_the_gap_eV": {"HSE06": ["0.06: up, filled, 62% on W, 34% on S", "0.36: up, filled, 65% on W, 33% on S", "1.43: up, empty, 57% on W, 36% on S, 7% on Mn", "2.11: up, empty, 47% on S, 35% on W, 18% on Mn", "2.33: up, empty, 63% on W, 34% on S", "0.33 (×2): down, filled, 55% on W, 40% on S, 5% on Mn", "0.55: down, filled, 50% on W, 29% on S, 21% on Mn", "1.69: down, empty, 61% on W, 32% on S, 7% on Mn", "2.20: down, empty, 63% on W, 34% on S"]}, "nearest_atoms": ["W -0.52 0.30 1.39", "Mn 0.52 -0.30 -0.54", "S 1.68 -0.97 1.39", "S 2.11 -1.22 -1.83", "S 0.28 1.78 -1.38", "S -1.40 -1.13 -1.38", "S -1.74 -1.54 2.00", "S 0.47 2.27 2.00", "S -2.73 1.57 1.83", "W -1.20 2.76 0.28", "W -2.99 -0.34 0.28", "W 3.45 -0.16 -0.09", "W 1.86 -2.91 -0.09", "W 1.93 2.68 0.07", "W -1.36 -3.01 0.07", "S -2.75 1.59 -1.22", "S 3.43 1.72 -1.57", "S 0.23 -3.83 -1.57"]}, {"charge": -1, "method": "HSE06", "net_spin_μB": 2, "structure": "One W lies 1.29 Å along the normal and 0.92 Å sideways from a site of W, with 1 Mn at 2.29 Å, 4 S at 2.29 (×2), 2.49 and 2.60 Å and 4 W at 2.79 (×2) and 3.68 (×2) Å. From it, that site's other neighbours are 3 S at 3.25 (×2) and 4.40 Å. One Mn lies 0.63 Å along the normal and 0.25 Å sideways from a site of W, with 4 S at 2.23 (×2), 2.24 and 2.42 Å and 7 W at 2.29, 2.99 (×2), 3.38 (×2) and 3.60 (×2) Å. The sheet bends by 0.2 Å across the cell.", "largest_moments_μB": ["Mn 2.94", "W -0.88", "W -0.13", "W -0.13", "W 0.12", "W 0.12", "S -0.09"], "Bader_charges_e": ["W +1.05", "Mn +0.91"], "one_electron_levels_in_the_gap_eV": {"HSE06": ["0.22: up, filled, 57% on W, 36% on S, 7% on Mn", "0.46: up, filled, 65% on W, 33% on S", "1.01: up, filled, 57% on W, 37% on S, 6% on Mn", "2.22: up, empty, 47% on S, 32% on W, 21% on Mn", "0.43: down, filled, 61% on W, 37% on S", "0.67: down, filled, 52% on W, 41% on S, 7% on Mn", "0.85: down, filled, 52% on W, 29% on S, 19% on Mn", "1.90: down, empty, 62% on W, 32% on S, 5% on Mn"], "r²SCAN+rVV10 with spin–orbit coupling": ["0.16 (×2): filled", "0.37 (×2): filled", "0.50 (×2): filled", "1.46 (×2): empty"]}, "charge_correction_eV": 0.77, "nearest_atoms": ["W -0.50 0.29 1.36", "Mn 0.50 -0.29 -0.61", "S 1.66 -0.95 1.42", "S 2.10 -1.21 -1.84", "S -1.40 -1.14 -1.41", "S 0.29 1.79 -1.40", "S -1.71 -1.55 1.98", "S 0.49 2.26 1.98", "S -2.72 1.57 1.81", "W -1.19 2.76 0.27", "W -2.98 -0.35 0.27", "W 1.84 -2.91 -0.08", "W 3.45 -0.13 -0.08", "W 1.96 2.70 0.06", "W -1.35 -3.04 0.05", "S -2.73 1.58 -1.23", "S 0.24 -3.84 -1.57", "S 3.45 1.72 -1.57"], "next_states_found": [{"higher_by_eV": {"HSE06": 0.31}, "net_spin_μB": 0, "structure": "One W lies 1.02 Å along the normal and 0.94 Å sideways from a site of W, with 1 Mn at 2.08 Å, 6 S at 2.29 (×2), 2.65, 2.74 and 2.89 (×2) Å and 4 W at 2.72 (×2) and 3.52 (×2) Å. From it, that site's other neighbours are 1 S at 4.28 Å. One Mn lies 0.49 Å along the normal and 0.42 Å sideways from a site of W, with 5 W at 2.08, 2.84 (×2) and 3.29 (×2) Å and 4 S at 2.19, 2.21 and 2.23 (×2) Å. The sheet bends by 0.2 Å across the cell."}]}, {"charge": -2, "method": "HSE06", "net_spin_μB": 1, "structure": "One W lies 0.97 Å along the normal and 0.88 Å sideways from a site of W, with 1 Mn at 2.16 Å, 6 S at 2.30 (×2), 2.54, 2.74 and 2.94 (×2) Å and 4 W at 2.75 (×2) and 3.55 (×2) Å. From it, that site's other neighbours are 1 S at 4.30 Å. One Mn lies 0.71 Å along the normal and 0.39 Å sideways from a site of W, with 5 W at 2.16, 2.90 (×2) and 3.39 (×2) Å and 4 S at 2.20, 2.24 (×2) and 2.39 Å. The sheet bends by 0.2 Å across the cell.", "largest_moments_μB": ["Mn 2.40", "W -0.92", "W -0.13", "W -0.13", "S -0.08", "S -0.08", "W 0.06"], "Bader_charges_e": ["W +1.11", "Mn +0.74"], "one_electron_levels_in_the_gap_eV": {"HSE06": ["0.08: up, filled, 49% on S, 29% on W, 22% on Mn", "0.39: up, filled, 58% on W, 37% on S, 6% on Mn", "0.64: up, filled, 64% on W, 32% on S", "1.22: up, filled, 55% on W, 38% on S, 7% on Mn", "0.22: down, filled, 61% on W, 34% on S, 5% on Mn", "0.56: down, filled, 58% on W, 36% on S, 6% on Mn", "1.03: down, filled, 56% on W, 35% on S, 9% on Mn", "1.12: down, filled, 38% on W, 32% on Mn, 30% on S", "1.17: down, filled, 50% on W, 40% on S, 10% on Mn"], "r²SCAN+rVV10 with spin–orbit coupling": ["0.09: filled", "0.14: filled", "0.32: filled", "0.44: filled", "0.58: filled", "0.71 (×2): filled", "0.91: filled", "1.09: filled"]}, "charge_correction_eV": 3.17, "nearest_atoms": ["W -0.55 0.32 1.07", "Mn 0.55 -0.32 -0.67", "S 1.64 -0.95 1.36", "S 2.11 -1.22 -1.94", "S 0.19 1.78 -1.38", "S -1.45 -1.06 -1.37", "S 0.37 2.22 1.96", "S -1.74 -1.43 1.96", "S -2.85 1.64 1.75", "W -1.29 2.84 0.25", "W -3.11 -0.30 0.26", "W 3.39 -0.12 -0.13", "W 1.79 -2.88 -0.13", "W 1.85 2.72 0.05", "W -1.43 -2.97 0.05", "S -2.84 1.64 -1.25", "S 3.36 1.76 -1.59", "S 0.15 -3.79 -1.59"], "next_states_found": [{"higher_by_eV": {"HSE06": 0.53}, "net_spin_μB": 3, "structure": "One W lies 1.06 Å along the normal and 0.89 Å sideways from a site of W, with 6 S at 2.28 (×2), 2.49, 2.69 and 3.03 (×2) Å, 1 Mn at 2.29 Å and 4 W at 2.77 (×2) and 3.58 (×2) Å. From it, that site's other neighbours are 1 S at 4.38 Å. One Mn lies 0.79 Å along the normal and 0.38 Å sideways from a site of W, with 4 S at 2.18, 2.22 (×2) and 2.40 Å and 5 W at 2.29, 2.93 (×2) and 3.40 (×2) Å. The sheet bends by 0.2 Å across the cell."}]}], "lowest_neutral_shapes_of_the_search": [{"method": "r²SCAN+rVV10, roughly, in the small cell", "above_the_lowest_eV": 0.0, "net_spin_μB": 1, "structure": "One W lies 0.87 Å along the normal and 0.90 Å sideways from a site of W, with 1 Mn at 2.20 Å, 6 S at 2.27, 2.30, 2.57, 2.68, 2.82 and 2.91 Å and 4 W at 2.70, 2.72, 3.44 and 3.51 Å. From it, that site's other neighbours are 1 S at 4.34 Å. One Mn lies 0.74 Å along the normal and 0.53 Å sideways from a site of W, with 4 S at 2.17, 2.23, 2.27 and 2.29 Å and 5 W at 2.20, 2.77, 2.85, 3.26 and 3.48 Å. The sheet bends by 0.2 Å across the cell."}, {"method": "r²SCAN+rVV10, roughly, in the small cell", "above_the_lowest_eV": 0.05, "net_spin_μB": 1, "structure": "One W lies 1.27 Å along the normal and 0.93 Å sideways from a site of W, with 1 Mn at 2.20 Å, 6 S at 2.27 (×2), 2.54, 2.63, 3.18 and 3.20 Å and 4 W at 2.76, 2.78 and 3.60 (×2) Å. From it, that site's other neighbours are 1 S at 4.37 Å. One Mn lies 0.51 Å along the normal and 0.31 Å sideways from a site of W, with 7 W at 2.20, 2.92 (×2), 3.29, 3.31 and 3.60 (×2) Å and 4 S at 2.23 (×3) and 2.28 Å."}, {"method": "r²SCAN+rVV10, roughly, in the small cell", "above_the_lowest_eV": 1.06, "net_spin_μB": 3, "structure": "One W lies in the sheet's middle plane, in a hollow, with 1 Mn at 2.30 Å, 6 S at 2.36 (×2), 2.44 (×2) and 2.54 (×2) Å and 4 W at 2.42, 2.46, 3.48 and 3.73 Å. One Mn lies 0.98 Å sideways from a site of W, with 4 S at 2.17 (×2) and 2.40 (×2) Å and 4 W at 2.30, 2.46, 2.69 and 3.09 Å. From it, that site's other neighbours are 2 S at 3.42 Å. Of the host's atoms, these have drawn together: W–W from 3.17 to 2.80 Å and W–W from 3.17 to 2.82 Å."}, {"method": "r²SCAN+rVV10, roughly, in the small cell", "above_the_lowest_eV": 1.07, "net_spin_μB": 1, "structure": "One W lies 1.39 Å sideways from a site of W, with 1 Mn at 2.33 Å, 6 S at 2.35 (×2), 2.46 (×2) and 2.60 (×2) Å and 4 W at 2.45, 2.50, 3.49 and 3.70 Å. From it, that site's other neighbours are 2 S at 3.59 Å. One Mn lies 1.28 Å sideways from a site of W, with 6 S at 2.22 (×2), 2.38 (×2) and 2.81 (×2) Å and 4 W at 2.33, 2.41, 2.45 and 3.41 Å."}], "the_same_neutral_atoms_as_another_defect": {"lower_by_eV": {"HSE06": 4.55}, "method": "HSE06", "net_spin_μB": 5, "structure": "One Mn lies 2.49 Å beyond the sheet's outer plane of atoms, in line with a site of W along the normal, with 3 S at 3.08 Å and 1 W at 4.04 Å."}, "run_times": ["r²SCAN+rVV10 single point in our DFT code (48 atoms): 13 s on 4 vCPUs (AMD EPYC).", "r²SCAN+rVV10 rough relaxations of the search, up to eight in turn, in our DFT code, 28 runs (49 atoms): 106 to 3,131 s each on 4 vCPUs (AMD EPYC, Intel Xeon).", "relaxations with a learned potential, and not DFT (49 atoms): 10 s on one shared H100.", "relaxations with the learned potential PET-MAD, and not DFT (49 atoms): 126 s on 16 vCPUs (AMD EPYC).", "r²SCAN+rVV10 single point in our DFT code, 7 runs (108 to 109 atoms): 21 to 150 s each on 16 vCPUs (AMD EPYC, Intel Xeon).", "r²SCAN+rVV10 relaxation in our DFT code, 11 runs (109 atoms): 76 to 341 s each on 16 vCPUs (AMD EPYC 9755, Intel Xeon).", "HSE06 single point in our DFT code (108 atoms): 15 s on one H200.", "HSE06 relaxation in our DFT code, 14 runs (109 atoms): 180 to 4,332 s each on 16 vCPUs (AMD EPYC, AMD EPYC 9755, Intel Xeon).", "HSE06 relaxation in our DFT code (109 atoms): 24 s on one H200.", "r²SCAN+rVV10 search for a lower electronic state in our DFT code, 8 runs (109 atoms): 202 to 410 s each on 16 vCPUs (AMD EPYC, Intel Xeon).", "HSE06 search for a lower electronic state in our DFT code (109 atoms): 31 s on one H200.", "HSE06 search for a lower electronic state in our DFT code, 4 runs (109 atoms): 1,497 to 3,048 s each on 16 vCPUs (AMD EPYC, AMD EPYC 9755).", "screened hybrid single point in our DFT code (108 atoms): 20 s on one H200.", "screened hybrid single point with a search for a lower electronic state in our DFT code, 5 runs (109 atoms): 1,407 to 3,265 s each on 32 vCPUs (AMD EPYC, Intel Xeon).", "rev-vdW-DF2 single point in our DFT code (108 atoms): 19 s on 16 vCPUs (AMD EPYC).", "rev-vdW-DF2 relaxation with a search for a lower electronic state in our DFT code, 5 runs (109 atoms): 131 to 198 s each on 16 vCPUs (AMD EPYC, Intel Xeon).", "r²SCAN+rVV10 spin–orbit single point in our DFT code (108 atoms): 9 s on one H200.", "r²SCAN+rVV10 spin–orbit single point with a search for a lower electronic state in our DFT code, 5 runs (109 atoms): 215 to 840 s each on 32 vCPUs (AMD EPYC, Intel Xeon).", "HSE06 search for a lower electronic state in our DFT code (109 atoms): 68 s on one H100."]}